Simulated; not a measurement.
{"formula": "TmNi10Si2", "space_group": "P4/nmm", "property": "relaxed structure and formation energy", "method": {"name": "r²SCAN", "program": "our DFT code", "known_error": "On magnetic metals in our tests, it missed measured formation enthalpies by 0.08 eV per atom and volumes by 2% on average. Its competing phases and elements may have used any of our builds. Put on one zero, their energies agreed within 0.13 meV per atom in nine of ten, but about one magnetic run in fifty ended in another state."}, "notes": ["A learned potential took the relaxation's first steps, and DFT finished it. No distortion of lower symmetry was looked for, except any that an order of spins or orbitals brings, so the crystal may be unstable against one.", "The hull is built from a list of measured and predicted phases of these elements, in the same method. Most of those were relaxed by a learned potential and then loosely by DFT, which in a few left the potential's cell as it was.", "The states at the Fermi level are averaged over about 0.1 eV.", "A label such as Ni1 counts that element's sites, in the structure's order.", "The formation energy is relative to hcp Tm (taken without spin, though weak 5d moments would lower that metal by about 25 meV per atom in r²SCAN with 4f frozen), ferromagnetic fcc Ni and diamond Si.", "Our list of phases has no other structure of this formula, so none was compared.", "Tm is calculated as trivalent, with its 4f electrons held in the core, so their moment and levels are left out. Its PAW file is pslibrary's, regenerated with an added f projector that was set by agreement with VASP.", "Holding 4f in the core leaves false steps in formation energy from one lanthanide to the next. The energy above the hull mostly cancels these steps. A frozen 4f shell overstates the lanthanides' contraction."], "caution": "Some of these results are doubtful; see the notes after them.", "values": {"formation_energy_eV_per_atom": -0.428, "energy_above_hull_meV_per_atom": 6, "band_gap_eV": 0.0, "states_at_fermi_level_per_eV_per_atom": 0.75, "unenhanced_sommerfeld_coefficient_mJ_per_K2_per_mol_of_atoms": 1.77, "density_g_per_cm3": 8.98, "volume_Å3_per_atom": 11.55, "magnetic_order_without_4f_moments": "ferromagnetic", "kind_of_order_is_decided_in_this_method": false, "net_moment_without_4f_moments_μB_per_formula_unit": 0.65, "dimensions_of_bonding": 3, "is_polar": false, "nearest_neighbours_Å": {"Ni–Si": 2.29, "Ni–Ni": 2.38, "Tm–Ni": 2.84}, "neighbours": {"Tm": "16 Ni at 2.84 to 3.03 Å and 4 Si at 3.13 Å", "Ni1": "2 Si at 2.31 Å, 8 Ni (4 at 2.38 and 4 at 2.44 Å) and 2 Tm at 3.03 Å", "Ni2": "2 Si at 2.29 Å, 8 Ni at 2.38 to 2.58 Å and 2 Tm at 2.89 and 2.96 Å", "Ni3": "11 Ni at 2.38 to 2.94 Å, 2 Si at 2.49 Å and 1 Tm at 2.84 Å", "Si": "10 Ni (4 at 2.29, 2 at 2.31 and 4 at 2.49 Å) and 2 Tm at 3.13 Å [icosahedron]"}, "lowest_mixture_of_other_formulas": [{"formula": "TmNi9Si2", "space_group": "I4_1/amd", "share_of_atoms": 0.923, "formation_energy_eV_per_atom": -0.47, "structure_is_by_analogy": true}, {"formula": "Ni", "share_of_atoms": 0.077}], "energy_above_that_mixture_meV_per_atom": 6}, "measured": ["Measured at an unlisted temperature: a = 8.168 Å and c = 4.654 Å (Kockelmann et al., The European Physical Journal B 30, 25, 2002; COD 1531721). The relaxed volume is 3.3% smaller. In the measured cell, the relaxed fractional coordinates put every atom within 0.08 Å of its measured place.", "Measured: volume 11.94 Å³/atom (diffraction)."], "structure": {"origin_choice": 2, "cell": {"a": 8.059, "c": 4.624}, "sites": [["Tm", "2c", 0.25, 0.25, 0.2206], ["Ni", "4d", 0, 0, 0], ["Ni", "8i", 0.25, 0.0272, 0.7295], ["Ni", "8i", 0.25, 0.6026, 0.2391], ["Si", "4e", 0, 0, 0.5]], "relaxed_in": "r²SCAN", "before_relaxation": {"source": "a measured one from the Crystallography Open Database", "space_group": "P4/nmm", "origin_choice": 2, "cell": {"a": 8.168, "c": 4.654}, "sites": [["Tm", "2c", 0.25, 0.25, 0.2361], ["Ni", "4d", 0, 0, 0], ["Ni", "8i", 0.25, 0.0282, 0.729], ["Ni", "8i", 0.25, 0.6036, 0.2375], ["Si", "4e", 0, 0, 0.5]]}}, "notes_on_the_results": {"notes": ["The relaxed crystal is itself among the listed phases, one from the Materials Project, and the Materials Project or the COD lists a sample in its space group.", "The magnetic order is undecided, since the lowest states are too close to rank with confidence. DFT often gives a metal weak moments, outside its 4f shells, that the real one lacks, so this one's may not be real. In the real crystal, ordered 4f spins can induce such weak moments, and set their order."]}, "run_times": {"relaxation_and_ground_state": ["The learned potential PET-OMat, first guess at the structure, which DFT may not use (26 atoms): 11 s on 4 vCPUs (AMD EPYC).", "Our DFT code, r²SCAN single point, 3 runs (26 atoms): from 48 s (128 k-points, light settings) to 57 s (45 k-points, spin-polarised) on 4 vCPUs (Intel Xeon), summing to 2.6 min.", "Our DFT code, r²SCAN single point, 42 runs: from 10 s to 2.2 min (both of those: 26 atoms, 108 k-points, spin-polarised, light settings) on 16 vCPUs (AMD EPYC), summing to 37 min.", "Our DFT code, r²SCAN relaxation, 4 runs (26 atoms, 128 k-points, spin-polarised): from 22 s (2 steps) to 54 s (5 steps) on 16 vCPUs (AMD EPYC), summing to 2.5 min.", "Our DFT code, r²SCAN single point with band energies (26 atoms, 300 k-points, bands at 98 k-points, spin-polarised): 60 s on 16 vCPUs (AMD EPYC).", "Together these used 11 vCPU-hours."]}}